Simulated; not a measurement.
{"formula": "Mn2PdPt9", "space_group": "P4/mmm", "property": "relaxed structure and formation energy", "method": {"name": "r²SCAN", "program": "our DFT code", "known_error": "On magnetic metals in our tests, it missed measured formation enthalpies by 0.08 eV per atom and volumes by 2% on average. Its competing phases and elements may have used any of our builds. Put on one zero, their energies agreed within 0.13 meV per atom in nine of ten, but about one magnetic run in fifty ended in another state."}, "notes": ["A learned potential took the relaxation's first steps, and DFT finished it. No distortion of lower symmetry was looked for, except any that an order of spins or orbitals brings, so the crystal may be unstable against one.", "The values with spin–orbit coupling rest on a further run, with no atom moved and the spins started along c. All the others leave it out. In our tests on six compounds, our DFT code and VASP differed by 0.01 eV per atom on average in the coupling's effect on the formation energy.", "The hull is built from a list of measured and predicted phases of these elements, in the same method. Most of those were relaxed by a learned potential and then loosely by DFT, which in a few left the potential's cell as it was.", "In our tests the cohesive energies of 22 transition metals missed by 0.4 eV per atom on average, and a compound carries its elements' errors in proportion.", "The states at the Fermi level are averaged over about 0.1 eV.", "A label such as Pt1 counts that element's sites, in the structure's order.", "The formation energy is relative to antiferromagnetic δ-Mn (lower in r²SCAN than its usual form), fcc Pd (ferromagnetic in r²SCAN, unlike the real metal; the moments lower that metal by about 10 meV per Pd atom) and fcc Pt.", "Our list of phases has no other structure of this formula, so none was compared.", "r²SCAN can give a metal moments that are too large, or that the real one lacks, and can choose the wrong order."], "structure": {"cell": {"a": 3.918, "c": 11.751}, "sites": [["Mn", "2g", 0, 0, 0.3328], ["Pd", "1a", 0, 0, 0], ["Pt", "1c", 0.5, 0.5, 0], ["Pt", "2e", 0, 0.5, 0.5], ["Pt", "2h", 0.5, 0.5, 0.3352], ["Pt", "4i", 0, 0.5, 0.1698]], "relaxed_in": "r²SCAN", "before_relaxation": {"source": "a calculated one from the Alexandria database", "space_group": "P4/mmm", "cell": {"a": 3.934, "c": 11.869}, "sites": [["Mn", "2g", 0, 0, 0.3336], ["Pd", "1a", 0, 0, 0], ["Pt", "1c", 0.5, 0.5, 0], ["Pt", "2e", 0, 0.5, 0.5], ["Pt", "2h", 0.5, 0.5, 0.3358], ["Pt", "4i", 0, 0.5, 0.1714]]}}, "values": {"formation_energy_eV_per_atom": -0.361, "energy_above_hull_meV_per_atom": 0, "cohesive_energy_eV_per_atom": 5.5, "band_gap_eV": 0.0, "states_at_fermi_level_per_eV_per_atom": 0.78, "unenhanced_sommerfeld_coefficient_mJ_per_K2_per_mol_of_atoms": 1.84, "density_g_per_cm3": 18.15, "volume_Å3_per_atom": 15.03, "magnetic_order": "antiferromagnetic", "kind_of_order_is_decided_in_this_method": true, "net_moment_μB_per_formula_unit": 0.0, "formation_energy_with_spin_orbit_eV_per_atom": -0.344, "band_gap_with_spin_orbit_eV": 0.0, "states_at_fermi_level_with_spin_orbit_per_eV_per_atom": 0.82, "dimensions_of_bonding": 3, "is_polar": false, "nearest_neighbours_Å": {"Mn–Pt": 2.74, "Pt–Pt": 2.76, "Pd–Pt": 2.77}, "neighbours": {"Mn": "12 Pt (4 at 2.74 and 8 at 2.77 Å) [cuboctahedron]", "Pd": "12 Pt (4 at 2.77 and 8 at 2.80 Å) [cuboctahedron]", "Pt1": "4 Pd at 2.77 Å and 8 Pt at 2.80 Å [cuboctahedron]", "Pt2": "8 Pt (4 at 2.76 and 4 at 2.77 Å) and 4 Mn at 2.77 Å [cuboctahedron]", "Pt3": "8 Pt at 2.76 Å and 4 Mn at 2.77 Å [cuboctahedron]", "Pt4": "2 Mn at 2.74 Å, 8 Pt (2 at 2.76, 4 at 2.77 and 2 at 2.80 Å) and 2 Pd at 2.80 Å [cuboctahedron]"}, "shortest_distances_of_other_pairs_Å": {"Mn–Pd": 3.91, "Mn–Mn": 3.92, "Pd–Pd": 3.92}, "lowest_mixture_of_other_formulas": [{"formula": "MnPt5", "space_group": "Cmmm", "share_of_atoms": 0.5, "formation_energy_eV_per_atom": -0.357, "structure_is_from": "Alexandria"}, {"formula": "MnPd2Pt5", "space_group": "I4/mmm", "share_of_atoms": 0.333, "formation_energy_eV_per_atom": -0.289, "structure_is_by_analogy": true}, {"formula": "MnPt3", "space_group": "Pm-3m", "share_of_atoms": 0.167, "formation_energy_eV_per_atom": -0.515, "structure_is_from": "the Materials Project"}], "energy_above_that_mixture_meV_per_atom": -1}, "notes_on_the_results": {"notes": ["The relaxed crystal is itself among the listed phases, one from Alexandria."]}, "run_times": {"relaxation_and_ground_state": ["The learned potential PET-OMat, first guess at the structure, which DFT may not use (12 atoms): 13 s on 4 vCPUs (AMD EPYC).", "Our DFT code, r²SCAN single point, 6 runs (12 atoms, spin-polarised): from 16 s (50 k-points) to 40 s (243 k-points, light settings) on 4 vCPUs (Intel Xeon), summing to 2.9 min.", "Our DFT code, r²SCAN single point, 12 runs (spin-polarised): from 13 s (24 atoms, 98 k-points, light settings) to 73 s (24 atoms, 100 k-points, light settings) on 16 vCPUs (Intel Xeon), summing to 6.5 min.", "Our DFT code, r²SCAN relaxation, 4 runs (12 atoms, spin-polarised): from 13 s (196 k-points, 5 steps) to 44 s (486 k-points, 4 steps) on 16 vCPUs (Intel Xeon), summing to 1.8 min.", "Our DFT code, r²SCAN single point with band energies (12 atoms, 486 k-points, bands at 126 k-points, spin-polarised): 58 s on 16 vCPUs (Intel Xeon).", "Our DFT code, r²SCAN single point with density of states (12 atoms, 128 k-points, 1,024-point k-mesh for the density of states, spin-polarised): 31 s on 16 vCPUs (Intel Xeon).", "Our DFT code, r²SCAN+SOC single point with density of states (12 atoms, 128 k-points, 1,024-point k-mesh for the density of states): 77 s on 16 vCPUs (Intel Xeon).", "Together these used 3.1 vCPU-hours."]}}